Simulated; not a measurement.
{"formula": "Ba2CoO4", "space_group": "Pnma", "property": "magnetic ground state among collinear orders", "method": {"name": "r²SCAN+U (U = 2.3 eV on Co)", "program": "dft", "known_error": "On oxides and halides with a U in our tests, it told rightly whether a magnet has a net moment or is an antiferromagnet in 158 of 184, missed measured ordered moments by 0.3 μB on average, and gave an order to 10 of 11 that really have none. Its competing phases and elements may have used one too. Put on one zero, their energies agreed within 0.13 meV per atom in nine of ten, but about one magnetic run in fifty ended in another state."}, "notes": ["The moments are spins alone, and a site's is that within a sphere whose radius is about 0.4 of its atom's shortest bond.", "A label such as O1 counts that element's sites, in the structure's order.", "In our tests on oxides, the gap in r²SCAN with a U missed measured ones by 0.5 eV on average, and was about as often too wide as too narrow."], "caution": "Some of these results are doubtful; see the notes after them.", "values": {"magnetic_order": "antiferromagnetic", "kind_of_order_is_decided_in_this_method": true, "net_moment_μB_per_formula_unit": 0.0, "site_moments_μB": {"Co": [2.94, -2.94], "O1": [0.39, -0.39], "O2": [0.36, -0.36], "O3": [0.37, -0.37]}, "list_of_orders": [{"order": "the ground state's order (spins opposed in half of the Co–Co pairs at 4.79 Å and all at 5.26 Å)", "energy_meV_per_magnetic_atom": -15.4}, {"order": "spins opposed in half of the Co–Co pairs at 4.79 Å and none at 5.26 Å", "energy_meV_per_magnetic_atom": -15.0}, {"order": "spins opposed in half of the Co–Co pairs at 4.79 Å and half at 5.26 Å", "energy_meV_per_magnetic_atom": -13.6}, {"order": "spins opposed in none of the Co–Co pairs at 4.79 Å and half at 5.26 Å", "energy_meV_per_magnetic_atom": -9.2}, {"order": "spins opposed in all of the Co–Co pairs at 4.79 Å and none at 5.26 Å", "energy_meV_per_magnetic_atom": -9.0}, {"order": "parallel spins", "energy_meV_per_magnetic_atom": 0}]}, "structure": {"cell": {"a": 7.633, "b": 5.878, "c": 10.494}, "sites": [["Ba", "4c", 0.0111, 0.25, 0.1905], ["Ba", "4c", 0.3514, 0.25, 0.9223], ["Co", "4c", 0.2761, 0.25, 0.5775], ["O", "4c", 0.0089, 0.25, 0.9162], ["O", "4c", 0.1912, 0.25, 0.4166], ["O", "8d", 0.1838, 0.0015, 0.6483]], "relaxed_in": "r²SCAN+U (U = 2.3 eV on Co)", "starting_structure": "a calculated one from the Materials Project"}, "ground_state": {"method": "r²SCAN+U", "program": "dft", "energy_above_hull_meV_per_atom": 0}, "notes_on_the_results": {"notes": ["By their coarse meshes of k-points, the list's energies can be several meV off.", "Spins are opposed in half of the Co–Co pairs at 4.79 Å and in all at 5.26 Å. The spins form (210) layers 1.3 to 1.9 Å apart, two up and two down.", "This is the lowest state found from 11 collinear starts. The list's distances and energies, per Co, are from rougher runs with fewer k-points, on the structure relaxed from parallel spins. With the full k-points, and relaxed only where that promised a gain, this state lies 15.4 meV per Co below parallel spins. Relaxing this order promised next to no gain, so its structure is the one to which the parallel start relaxed. The list leaves out further states, from −8.5 up."]}}